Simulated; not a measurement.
{"formula": "Fe3Ga4", "space_group": "C2/m", "property": "pair of antisites", "of": {"defect": "Fe and Ga on each other's sites", "charge": 0}, "method": {"name": "r²SCAN supercell, relaxed in a fixed cell", "program": "dft", "known_error": "It wasn't checked against measurement; in our tests larger cells changed it by up to 0.52 eV, and may change it by more where the two atoms aren't neighbours or leave their sites."}, "notes": ["Two nearby atoms of unlike elements, from among Fe and Ga, were exchanged in an antiferromagnetic supercell of 126 atoms that repeats every 10.1 Å, and all atoms were relaxed in the fixed cell.", "An element's sites are numbered in the order in which the structure lists them.", "The remaining notes are on the crystal's structure and ground state.", "r²SCAN can give a metal moments that are too large, or that the real one lacks, and can choose the wrong order."], "values": {"energy_to_exchange_two_nearby_atoms_eV": 1.03}, "structure": {"cell": {"a": 10.076, "b": 7.623, "c": 7.807, "beta": 106.39}, "sites": [["Fe", "2a", 0, 0, 0], ["Fe", "4i", 0.2213, 0, 0.6398], ["Fe", "4i", 0.4914, 0, 0.3056], ["Fe", "8j", 0.136, 0.2018, 0.8474], ["Ga", "4i", 0.0406, 0, 0.3477], ["Ga", "4i", 0.2665, 0, 0.081], ["Ga", "8j", 0.1086, 0.2965, 0.1513], ["Ga", "8j", 0.1467, 0.3159, 0.5466]], "relaxed_in": "r²SCAN", "starting_structure": "a measured one from the Crystallography Open Database"}, "ground_state": {"method": "r²SCAN", "program": "dft", "energy_above_hull_meV_per_atom": 0, "magnetic_order": "antiferromagnetic"}, "notes_on_the_results": {"notes": ["The cheapest pair is Fe3–Ga2 (2.44 Å), whose exchange takes 1.03 eV.", "The mean distance to the atoms that were nearest to each site goes from 2.53 to 2.63 Å with Ga on Fe3's site (3 Fe and 6 Ga, which end at 2.48 to 2.78 Å) and from 2.48 to 2.48 Å with Fe on Ga2's site (5 Fe and 1 Ga, which end at 2.40 to 2.56 Å).", "The exchanged atoms' moments: Fe +2.9 μB, against +2.3 on its own site. Each is counted in a sphere whose size follows the atom's shortest bond, so part of a change can come from that. It has a net moment of 1.55 μB.", "A learned potential (PET-OMat) gave DFT its first guesses, and found no other low minimum by pushing the atoms around this pair, leaving aside any in which it goes back. Also relaxed: Fe3–Ga3 (2.46 Å), 0.02 eV higher; Fe2–Ga3 (2.54 Å), 0.13 eV higher; Fe3–Ga4 (2.51 Å), 0.19 eV higher; Fe1–Ga3 (2.64 Å), 0.27 eV higher; Fe1–Ga2 (2.58 Å), 0.36 eV higher; Fe2–Ga4 (2.57 Å), 0.36 eV higher; Fe4–Ga3 (2.57 Å), 0.37 eV higher; Fe4–Ga2 (2.46 Å), 0.41 eV higher; Fe1–Ga4 (4.84 Å), 0.41 eV higher; Fe4–Ga4 (2.53 Å), 0.46 eV higher; Fe3–Ga4 (2.48 Å), 0.48 eV higher; Fe2–Ga1 (2.48 Å), 0.48 eV higher; and 9 more. Part of that comparison is only on the relaxation's coarser k-points."]}, "run_times": {"this_property": ["Choice of a supercell: 1 s on 16 vCPUs (AMD EPYC).", "The learned potential PET-OMat, relaxations of a supercell with an antisite pair (126 atoms, 22 defect positions): 99 s on 16 vCPUs (AMD EPYC).", "r²SCAN relaxation in a fixed cell, 26 runs (126 atoms, 12 k-points, spin-polarised): from 4.1 min (4 steps) to 24 min (11 steps) on 16 vCPUs (AMD EPYC), summing to 4.1 h.", "r²SCAN single point, 24 runs (spin-polarised): from 19 s (42 atoms, 36 k-points) to 12 min (126 atoms, 12 k-points) on 16 vCPUs (AMD EPYC), summing to 2.5 h.", "r²SCAN single point, 3 runs (126 atoms, 81 k-points, spin-polarised): 14 to 28 min each on 32 vCPUs (Intel Xeon), summing to 60 min.", "Together these used 139 vCPU-hours.", "Its runs, timed or not, include those on the perfect crystal."]}}